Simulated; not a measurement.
{"formula": "Cu2Al2Se3S", "space_group": "C2", "property": "Raman spectrum", "method": {"name": "harmonic modes at Γ, from force constants, Born charges and Raman tensors by perturbation theory in r²SCAN, with Placzek's formula for a powder's areas at 532 nm and 300 K, off resonance", "program": "The DFT code, with our own scripts for the modes, their symmetries and their areas", "known_error": "In our tests on 40 insulators, half of 110 measured Raman lines were met within 1.4%, and nine in ten within 7%; the line of largest area was the one that is measured strongest in 8 of 10 crystals (whose spectra we took from memory), and no efficiency was set against a measured one."}, "notes": ["Strongest means of largest area. Widths aren't calculated, and a narrow line may stand taller.", "Only a few kinds of bond are examined in naming a mode's motion, so it may also stretch others.", "The remaining notes are on the crystal's structure and ground state.", "r²SCAN puts Cu's and Ag's filled d levels too high, so such a compound's gap is typically 0.6 to 1.1 eV too narrow, and can close."], "caution": "Some of these results are doubtful; see the notes after them.", "values": {"lines_allowed_by_symmetry": 21, "strongest_line_cm-1": 247, "strongest_line_percent_of_area": 32, "strongest_line_efficiency_1e-9_per_cm_per_sr": 940, "total_efficiency_1e-9_per_cm_per_sr": 2900, "lines": [{"frequency_cm-1": 66, "symmetry": "A", "area_percent_of_strongest": 10, "kinetic_energy_and_motion": "Cu 63%, Se 30%"}, {"frequency_cm-1": 71, "symmetry": "B", "area_percent_of_strongest": 1, "kinetic_energy_and_motion": "Cu 64%, Se 28%"}, {"frequency_cm-1": 97, "symmetry": "A", "area_percent_of_strongest": 4, "kinetic_energy_and_motion": "Cu 74%, Se 18%"}, {"frequency_cm-1": 97, "symmetry": "B", "area_percent_of_strongest": "<1", "kinetic_energy_and_motion": "Cu 45%, Se 35%, Al 16%"}, {"frequency_cm-1": 116, "symmetry": "A", "area_percent_of_strongest": "<1", "kinetic_energy_and_motion": "Se 48%, Cu 35%, Al 16%"}, {"frequency_cm-1": 124, "symmetry": "B", "area_percent_of_strongest": "<1", "kinetic_energy_and_motion": "Cu 42%, Se 27%, Al 20%"}, {"frequency_cm-1": 162, "symmetry": "B", "area_percent_of_strongest": 12, "kinetic_energy_and_motion": "Se 49%, Cu 37%"}, {"frequency_cm-1": 167, "symmetry": "A", "area_percent_of_strongest": 20, "kinetic_energy_and_motion": "Se 53%, Cu 39%"}, {"frequency_cm-1": 182, "symmetry": "B", "area_percent_of_strongest": 13, "kinetic_energy_and_motion": "Se 76%, Cu 21%"}, {"frequency_cm-1": 186, "symmetry": "A", "area_percent_of_strongest": 25, "kinetic_energy_and_motion": "Se 66%, Cu 34%"}, {"frequency_cm-1": 186, "symmetry": "B", "area_percent_of_strongest": 25, "kinetic_energy_and_motion": "Se 77%, Cu 21%"}, {"frequency_cm-1": 188, "symmetry": "A", "area_percent_of_strongest": 68, "kinetic_energy_and_motion": "Se 79%, Cu 18%"}, {"frequency_cm-1": 245, "symmetry": "B", "area_percent_of_strongest": 3, "kinetic_energy_and_motion": "Se 58%, S 24%, Al 16%"}, {"frequency_cm-1": 247, "symmetry": "A", "area_percent_of_strongest": 100, "kinetic_energy_and_motion": "S 52%, Al 22%, Se 17%"}, {"frequency_cm-1": 278, "symmetry": "B", "area_percent_of_strongest": 24, "kinetic_energy_and_motion": "S 85%; stretches Cu–S"}, {"frequency_cm-1": 338, "symmetry": "B", "area_percent_of_strongest": "<1", "kinetic_energy_and_motion": "Al 73%, Se 27%"}, {"frequency_cm-1": 346, "symmetry": "A", "area_percent_of_strongest": "<1", "kinetic_energy_and_motion": "Al 77%, Se 23%"}, {"frequency_cm-1": 364, "symmetry": "B", "area_percent_of_strongest": "<1", "kinetic_energy_and_motion": "Al 85%"}, {"frequency_cm-1": 366, "symmetry": "A", "area_percent_of_strongest": "<1", "kinetic_energy_and_motion": "Al 87%"}, {"frequency_cm-1": 409, "symmetry": "A", "area_percent_of_strongest": "<1", "kinetic_energy_and_motion": "Al 67%, S 31%; stretches Al–S"}, {"frequency_cm-1": 411, "symmetry": "B", "area_percent_of_strongest": "<1", "kinetic_energy_and_motion": "S 51%, Al 48%; stretches Al–S"}], "optical_modes_by_where_symmetry_allows_them": {"Raman and infrared": "10A + 11B"}, "mean_electronic_permittivity": 6.71}, "structure": {"cell": {"a": 12.183, "b": 5.52, "c": 5.516, "beta": 116.53}, "sites": [["Cu", "4c", 0.1179, 0, 0.8519], ["Al", "4c", 0.1227, 0.4793, 0.3787], ["Se", "2a", 0, 0.7332, 0], ["Se", "4c", 0.2502, 0.7341, 0.7502], ["S", "2b", 0, 0.2471, 0.5]], "relaxed_in": "r²SCAN", "starting_structure": "a calculated one from the Open Quantum Materials Database"}, "ground_state": {"method": "r²SCAN", "program": "dft", "energy_above_hull_meV_per_atom": 4, "magnetic_order": "none"}, "notes_on_the_results": {"notes": ["The line at 188 cm⁻¹ is 68% as strong as the strongest, so the calculation's error could make them change places.", "In the vibration at 247 cm⁻¹, with the largest move of an atom taken as 0.1 Å, the first-order changes of length include +0.08 Å for Cu–S (2.28 Å long), −0.04 to −0.02 Å for Al–Se (2.39 to 2.40 Å long) and −0.01 to +0.02 Å for Cu–Se (2.42 to 2.44 Å long).", "For the three strongest lines, the sites with at least 15% of the kinetic energy are: S (52%) and Al (22%) in the A line at 247 cm⁻¹; Se2 (78%) and Cu (18%) in the A line at 188 cm⁻¹; Se2 (75%) and Cu (21%) in the B line at 186 cm⁻¹. An element's sites are numbered in the structure's order.", "With a least direct gap of only 1.67 eV in r²SCAN, the Raman strengths are rough, and in our test a gap of 1.2 eV gave ZnO the wrong strongest line. They grow fast as a gap narrows, so any error in the gap shows in them, and a laser of 2.33 eV that is near the real gap, or above it, gives other strengths, by resonance.", "Polar modes are given at their transverse frequencies, with only the Raman area that is scattered within about 15 cm⁻¹ of those. Their longitudinal and oblique waves scatter at other frequencies, up to 447 cm⁻¹, and are left out of the lines, the total and the shares.", "A separate calculation of its harmonic spectrum, by frozen waves, found no imaginary mode at its own wavevectors."]}, "run_times": {"this_property": ["r²SCAN DFPT Γ-point phonons, permittivity and Born charges with their ground state (8 atoms, 96 k-points, further k-points of its own for the field's response): 1.9 min on 4 vCPUs (AMD EPYC 9R45).", "r²SCAN DFPT Raman tensors and χ⁽²⁾ with their ground state (8 atoms, 4×4×4 k-mesh, 8×8×8 k-mesh for the density and further k-points of its own for the field's response): 8.1 min on 16 vCPUs (AMD EPYC).", "Together these used 2.3 vCPU-hours."]}}